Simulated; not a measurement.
{"formula": "RbCrP2Se3S4", "space_group": "C2", "property": "electric field gradients and quadrupole couplings", "method": {"name": "r²SCAN+rVV10", "program": "dft", "known_error": "In our tests on 74 crystals, none a known magnet or with a U, 83 quadrupole couplings lay typically 10% from the measured ones, but small ones can be far off, and in four salts with nearly degenerate d orbitals Fe's Mössbauer splittings were mostly 1.6 to 3 times too large."}, "notes": ["The gradients are for atoms at rest. Vzz is the tensor's principal value of largest size. A coupling is the size of eQVzz/h, for the isotope's tabulated quadrupole moment Q (Stone, IAEA, INDC(NDS)-0833, 2021). A site's number counts its element's sites in the structure's order.", "The gradients are those of the magnetic state, whose order, uneven filling of the orbitals or slight distortion can give a site a gradient or an asymmetry that the structure's symmetry forbids. Where it makes a site's atoms differ, the largest is given. An NQR line leaves out the hyperfine field of that order, which would split it.", "The remaining notes are on the crystal's structure and ground state.", "Without a U, the gap in r²SCAN+rVV10 of a compound with moments on an open d shell can be several times too narrow.", "r²SCAN+rVV10 can choose the wrong magnetic order, or give one to a crystal that really has none."], "values": {"sites": {"Rb": {"Vzz_1e21_V_per_m2": 2.45, "asymmetry": 0.5, "Vzz_axis": "along b", "isotope": "87Rb", "quadrupole_coupling_size_MHz": 7.9, "highest_NQR_line_MHz": 4.11}, "Cr": {"Vzz_1e21_V_per_m2": -0.175, "asymmetry": 0.11, "isotope": "53Cr", "quadrupole_coupling_size_MHz": 0.635, "highest_NQR_line_MHz": 0.318}, "P": {"Vzz_1e21_V_per_m2": 2.35, "asymmetry": 0.38}, "Se1": {"Vzz_1e21_V_per_m2": -48.0, "asymmetry": 0.5}, "Se2": {"Vzz_1e21_V_per_m2": 41.7, "asymmetry": 0.47}, "S1": {"Vzz_1e21_V_per_m2": 18.3, "asymmetry": 0.43, "isotope": "33S", "quadrupole_coupling_size_MHz": 30.7, "highest_NQR_line_MHz": 15.8}, "S2": {"Vzz_1e21_V_per_m2": 17.5, "asymmetry": 0.58, "isotope": "33S", "quadrupole_coupling_size_MHz": 29.4, "highest_NQR_line_MHz": 15.5}}}, "structure": {"cell": {"a": 8.873, "b": 9.691, "c": 6.604, "beta": 96.11}, "sites": [["Rb", "2a", 0, 0, 0], ["Cr", "2b", 0, 0.623, 0.5], ["P", "4c", 0.204, 0.28, 0.5799], ["Se", "2b", 0, 0.1373, 0.5], ["Se", "4c", 0.1575, 0.6497, 0.2031], ["S", "4c", 0.1448, 0.4553, 0.7152], ["S", "4c", 0.1738, 0.7945, 0.6609]], "relaxed_in": "r²SCAN+rVV10", "starting_structure": "a calculated one from the Open Quantum Materials Database"}, "ground_state": {"method": "r²SCAN+rVV10", "program": "dft", "energy_above_hull_meV_per_atom": 2, "magnetic_order": "antiferromagnetic"}, "run_times": {"this_property": ["r²SCAN+rVV10 single point with electric field gradients (22 atoms, 75 k-points, spin-polarised): 94 s on 16 vCPUs (AMD EPYC)."]}}